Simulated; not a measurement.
{"formula": "Li2TlMnBr6", "space_group": "R-3", "property": "refractive index and optical absorption", "method": {"name": "r²SCAN+U+rVV10 by independent particles, moved to HSE06's gap, without excitons, local fields, phonons or spin–orbit coupling", "program": "dft", "known_error": "We have no test on magnets, and in our tests on 54 other crystals with direct gaps over 1.2 eV, it missed the refractive index measured below the gap by 3% on average."}, "notes": ["In a magnet one shift for all transitions is crude, and those within an ion's own shell, which colour many such crystals, are missing. If p, d or f levels of Tl form a band edge, spin–orbit coupling mixes them, which can brighten a weak or forbidden transition, though not one that parity forbids.", "The onsets share the error of HSE06's gap. In our tests on 44 magnetic insulators of 3d metals, HSE06 missed the measured gap, mostly an edge of absorption, by 0.7 eV on average, and was usually too wide.", "The remaining notes are on the crystal's structure and ground state.", "In our tests on five chlorides and bromides, the gap in r²SCAN with a U was up to 1.5 eV too narrow.", "r²SCAN+U+rVV10 can choose the wrong magnetic order, or give one to a crystal that really has none."], "caution": "The crystal's structure or ground state is in some doubt; see the notes after the results.", "values": {"refractive_index_at_long_wavelengths": 2.12, "electronic_permittivity": 4.51, "refractive_index_at_589_nm": 1.7, "refractive_index_at_589_nm_by_polarisation": {"across c": 1.87, "along c": 1.34}, "birefringence_at_long_wavelengths": 0.1, "birefringence_at_589_nm": 0.525, "abbe_number": null, "onset_of_direct_absorption_at_1_per_μm_eV": 1.56, "onset_above_band_gap_eV": 0.18, "onset_of_direct_absorption_at_10_per_μm_eV": 1.68, "direct_absorption_at_589_nm_per_μm": 7.7, "efficiency_of_an_ideal_solar_cell_0.5_μm_thick_by_direct_absorption_percent": 26.3}, "structure": {"cell": {"a": 6.75, "c": 42.492}, "sites": [["Li", "6c", 0, 0, 0.0842], ["Li", "6c", 0, 0, 0.4105], ["Tl", "3a", 0, 0, 0], ["Tl", "3b", 0, 0, 0.5], ["Mn", "6c", 0, 0, 0.256], ["Br", "18f", 0.0011, 0.3286, 0.7051], ["Br", "18f", 0.0038, 0.3435, 0.8899]], "relaxed_in": "r²SCAN+U+rVV10 (U = 1.7 eV on Mn)", "starting_structure": "a calculated one from the Alexandria database"}, "ground_state": {"method": "r²SCAN+U+rVV10", "program": "dft", "energy_above_hull_meV_per_atom": 46, "magnetic_order": "antiferromagnetic"}, "notes_on_the_results": {"notes": ["Every transition is moved up by 0.52 eV, which makes the least direct gap 1.56 eV, as in HSE06. The band gap in HSE06 is 1.38 eV, and without phonons nothing is absorbed between the two.", "The transition across r²SCAN+U+rVV10's least direct gap is weak: its Kane energy 2|p|²/m is 0.09 eV, as a mean over polarisations (0.14 across c and 0.00 along c). That is summed over the 2 transitions within about 0.03 eV of the lowest. The first transition at that point whose mean Kane energy is 1 eV or more lies 0.62 eV higher.", "The polarisations' onsets lie close together: their spread, from where one reaches 1 per μm to where all do, is 0.03 eV.", "Up to 9 eV, the mean ε₂, smoothed by 0.1 eV, has peaks of 2.8 at 1.7 eV, 2.0 at 2.6 eV, 1.2 at 3.6 eV and 3.8 at 6.4 eV.", "Light of 589 nm lies above the direct gap, so the index there is the real part of a complex one, which we haven't tested and which can change fast with the wavelength. The mean index doesn't rise from 656 nm to 486, where it is 2.35 and 2.20, so it has no Abbe number.", "Sunlight (AM1.5G) offers 33.7 mA/cm² above the band gap of 1.38 eV, of which a film 500 nm thick on a mirror, with no reflection at its front, absorbs 26.5 by direct transitions. With only the radiative loss of a perfect absorber with that gap, a film's efficiency would be 26.3%.", "The remaining notes are on the crystal's structure and ground state.", "The crystal's relaxation began in space group P-1 with 10 atoms in the primitive cell, and ended within 0.03 Å of the higher symmetry of space group R-3.", "Against the structure on which the magnetic orders were first compared, the lowest one's relaxation strains the crystal by up to 3.4% and shifts atoms by up to 0.41 Å."]}, "run_times": {"this_property": ["HSE06 single point with band energies (40 atoms, 9 k-points, bands at 7 k-points, spin-polarised): 3.4 min on 32 vCPUs (Intel Xeon).", "PBEsol+U single point (40 atoms, 9 k-points, spin-polarised): 20 s on 16 vCPUs (Intel Xeon).", "HSE06 single point (40 atoms, 9 k-points, spin-polarised): 1.8 min on 32 vCPUs (Intel Xeon).", "r²SCAN+U+rVV10 single point with independent-particle optics (40 atoms, 48 k-points, 24-point k-mesh for the optics, 370 bands, k·p interpolation between the k-points, spin-polarised): 2.8 min on 16 vCPUs (AMD EPYC).", "r²SCAN+U+rVV10 single point with independent-particle optics (40 atoms, 48 k-points, 1 k-point for the optics, 81 empty bands, spin-polarised): 8.8 min on 16 vCPUs (Intel Xeon).", "Together these used 5.9 vCPU-hours."]}}